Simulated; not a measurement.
{"material": "monolayer SnSe on Tl(10-10)", "family": "contacts to monolayer semiconductors", "design": {"channel": "SnSe", "contact": "Tl", "face": "(10-10)"}, "system": "monolayer SnSe on Tl(10-10)", "channel": "SnSe", "contact": "Tl", "contact_structure": "hcp", "contact_face": "(10-10)", "method": "One unstrained sheet on a slab of the contact, relaxed in r²SCAN+rVV10 by our DFT code, with 0.1 eV of Gaussian smearing, from a structure that the learned potential PET-MAD had chosen and relaxed. The free sheet's HSE06 band edges, with spin–orbit shifts from r²SCAN in VASP, are placed by the electrostatic potential at the sheet's innermost atoms. The values are the cells' weighted mean.", "check_against_measurements": {"summary": "Against published spectra of 18 monolayers on clean conductors (such as those of Bruix et al.), hole barriers were 0.20 eV off (root mean square, and 0.64 at worst), and the change from one channel to another 0.13 eV off, while three monolayer transistors' electron barriers (Xing et al. and Liu et al.) were 0.16 to 0.63 eV under the calculated ones. The change from one contact to another is much less sure: in those spectra it was 0.23 eV off, no better than predicting no change (0.20), and in devices, mostly of thicker flakes that were calculated as one sheet, it was 0.34 eV off against 0.42, a gain that rests on one laboratory's series, with only 5 of 14 large calculated changes measured at half their size or more. One more measured contact gave no result, as its relaxation didn't settle. A later comparison, with one spectrum each of MoSSe, WSSe, PtTe₂, phosphorene, arsenene and PbI₂ (such as that of Sakano et al.), was worse: their hole barriers were 0.38 eV off (0.73 for phosphorene), and a change of channel 0.41 eV, against 0.73 for predicting none. Beyond those, only the dichalcogenides of Mo and W, PtSe₂, InSe and GaSe were compared. The other properties, the metallic compounds and most of the other contacts weren't.", "properties": {"electron barrier": {"bar": "missed, with an error of 0.23 eV in a change of contact in spectra, against 0.20 for predicting no change, though it met the bar in devices and, over all the spectra, for a change of channel", "least_change_taken_as_resolved": "0.45 eV"}, "hole barrier": {"bar": "missed, with an error of 0.23 eV in a change of contact in spectra, against 0.20 for predicting no change, though it met the bar in devices and, over all the spectra, for a change of channel", "least_change_taken_as_resolved": "0.45 eV"}}, "failed": {"a barrier's change between two contacts, against spectra": "an error in a change of 0.23 eV, against a bar of 0.40 and 0.20 for predicting no change, though it beat that against devices"}}, "limits": "This is an ideal, clean and static contact to an undoped sheet, unlike a metal that is evaporated straight onto one. The free sheet's edges are moved rigidly, which leaves out the contact's screening of the gap and the mixing of their states. Barriers read from transistors can be far lower. Only pure Fe, Co and Ni have spin, and no charge density wave is looked for, though a contact's free top layer can relax into one. The sheet can shift one thin slab's work function by up to about 0.3 eV.", "definitions": "The electron barrier is the sheet's conduction edge less the Fermi level, and the hole barrier the Fermi level less its valence edge. The spacing is between the two facing planes of atoms. The work of separation parts the two without letting either relax.", "free_sheet": {"structure": "puckered", "lattice_A": [4.163, 4.5], "ionisation_energy_eV": 4.752, "electron_affinity_eV": 3.206}, "values": {"electron_barrier_eV": 0.503, "hole_barrier_eV": 1.043, "work_function_of_slab_underside_eV": 3.651, "vacuum_level_change_on_adding_sheet_eV": 0.212, "rigid_work_of_separation_J_per_m2": 0.489, "spacing_between_outer_planes_A": 2.921}, "cells": [{"contact_thickness": "6 planes", "contact_strains": [0.0126, -0.0338], "area_A2": 149.88, "weight": 0.5, "values": {"electron_barrier_eV": 0.546, "hole_barrier_eV": 0.999, "work_function_of_slab_underside_eV": 3.683, "vacuum_level_change_on_adding_sheet_eV": 0.218, "rigid_work_of_separation_J_per_m2": 0.478, "spacing_between_outer_planes_A": 2.915}, "largest_force_eV_per_A": 0.015, "structure_from_learned_potential": {"cell_A": [[0.0, 9.0, 0.0], [-16.653, -4.5, 0.0], [0.0, 0.0, 26.903]], "symbols": ["Sn", "Sn", "Se", "Se", "Sn", "Sn", "Se", "Se", "Sn", "Sn", "Se", "Se", "Sn", "Sn", "Se", "Se", "Sn", "Sn", "Se", "Se", "Sn", "Sn", "Se", "Se", "Sn", "Sn", "Se", "Se", "Sn", "Sn", "Se", "Se", "Tl", "Tl", "Tl", "Tl", "Tl", "Tl", "Tl", "Tl", "Tl", "Tl", "Tl", "Tl", "Tl", "Tl", "Tl", "Tl", "Tl", "Tl", "Tl", "Tl", "Tl", "Tl", "Tl", "Tl", "Tl", "Tl", "Tl", "Tl", "Tl", "Tl", "Tl", "Tl", "Tl", "Tl", "Tl", "Tl", "Tl", "Tl", "Tl", "Tl", "Tl", "Tl", "Tl", "Tl", "Tl", "Tl", "Tl", "Tl"], "positions_A": [[-28.316, 4.556, 16.986], [-26.252, 6.845, 19.848], [-28.35, 4.956, 19.65], [-26.256, 7.104, 17.127], [-28.374, 9.123, 16.952], [-26.24, 11.279, 19.903], [-28.327, 9.414, 19.656], [-26.28, 11.688, 17.183], [-24.202, 4.586, 17.002], [-22.067, 6.793, 19.856], [-24.154, 4.919, 19.678], [-22.098, 7.154, 17.122], [-24.177, 9.0, 16.875], [-22.093, 11.34, 19.774], [-24.174, 9.427, 19.566], [-22.104, 11.633, 17.056], [-20.024, 4.534, 16.814], [-17.954, 6.85, 19.761], [-20.007, 4.925, 19.517], [-17.93, 7.178, 17.032], [-20.008, 9.077, 16.928], [-17.93, 11.299, 19.852], [-20.005, 9.427, 19.612], [-17.898, 11.668, 17.136], [-15.815, 4.614, 16.967], [-13.775, 6.821, 19.886], [-15.859, 4.953, 19.646], [-13.744, 7.124, 17.163], [-15.869, 9.09, 16.866], [-13.785, 11.337, 19.812], [-15.841, 9.421, 19.571], [-13.769, 11.711, 17.084], [-2.204, 6.168, 14.123], [-4.332, 3.323, 13.94], [-0.085, -0.031, 13.905], [-10.487, 3.806, 14.018], [-6.412, 0.515, 14.019], [-12.616, 1.117, 14.083], [-8.416, -2.437, 14.214], [-14.576, -1.777, 14.013], [-15.752, 1.295, 13.229], [-1.147, 3.025, 13.238], [-13.62, 4.13, 13.105], [-7.429, 3.519, 13.088], [-3.255, 0.221, 13.259], [-9.528, 0.664, 13.124], [-5.33, 6.421, 13.157], [-11.502, -2.077, 13.12], [-1.041, 7.594, 10.963], [-3.122, 4.782, 10.963], [-15.612, -3.094, 10.963], [-9.367, 5.344, 10.963], [-5.204, 1.969, 10.963], [-11.449, 2.531, 10.963], [-7.286, -0.844, 10.963], [-13.53, -0.281, 10.963], [-14.571, 2.813, 10.1], [-16.653, 0.0, 10.1], [-12.489, 5.625, 10.1], [-6.245, 5.063, 10.1], [-2.082, 1.688, 10.1], [-8.326, 2.25, 10.1], [-4.163, 7.875, 10.1], [-10.408, -0.562, 10.1], [-16.653, -4.5, 7.971], [-2.082, 6.188, 7.971], [-14.571, -1.688, 7.971], [-8.326, -2.25, 7.971], [-4.163, 3.375, 7.971], [-10.408, 3.938, 7.971], [-6.245, 0.562, 7.971], [-12.489, 1.125, 7.971], [-13.53, 4.219, 7.0], [-15.612, 1.406, 7.0], [-11.449, -1.969, 7.0], [-5.204, 6.469, 7.0], [-1.041, 3.094, 7.0], [-7.286, 3.656, 7.0], [-3.122, 0.281, 7.0], [-9.367, 0.844, 7.0]]}, "structure_after_dft": {"cell_A": [[0.0, 9.0, 0.0], [-16.653, -4.5, 0.0], [0.0, 0.0, 26.903]], "symbols": ["Sn", "Sn", "Se", "Se", "Sn", "Sn", "Se", "Se", "Sn", "Sn", "Se", "Se", "Sn", "Sn", "Se", "Se", "Sn", "Sn", "Se", "Se", "Sn", "Sn", "Se", "Se", "Sn", "Sn", "Se", "Se", "Sn", "Sn", "Se", "Se", "Tl", "Tl", "Tl", "Tl", "Tl", "Tl", "Tl", "Tl", "Tl", "Tl", "Tl", "Tl", "Tl", "Tl", "Tl", "Tl", "Tl", "Tl", "Tl", "Tl", "Tl", "Tl", "Tl", "Tl", "Tl", "Tl", "Tl", "Tl", "Tl", "Tl", "Tl", "Tl", "Tl", "Tl", "Tl", "Tl", "Tl", "Tl", "Tl", "Tl", "Tl", "Tl", "Tl", "Tl", "Tl", "Tl", "Tl", "Tl"], "positions_A": [[-28.331, 4.527, 17.035], [-26.252, 6.823, 19.909], [-28.344, 4.954, 19.711], [-26.283, 7.148, 17.202], [-28.359, 9.088, 16.989], [-26.246, 11.258, 19.927], [-28.348, 9.415, 19.706], [-26.278, 11.648, 17.227], [-24.216, 4.575, 17.02], [-22.076, 6.778, 19.89], [-24.173, 4.923, 19.718], [-22.098, 7.151, 17.185], [-24.193, 8.997, 16.89], [-22.096, 11.335, 19.8], [-24.165, 9.433, 19.582], [-22.113, 11.673, 17.09], [-20.012, 4.537, 16.816], [-17.958, 6.842, 19.792], [-20.01, 4.934, 19.522], [-17.931, 7.191, 17.078], [-20.022, 9.081, 16.991], [-17.933, 11.299, 19.91], [-20.019, 9.443, 19.691], [-17.903, 11.686, 17.211], [-15.814, 4.599, 17.049], [-13.775, 6.805, 19.975], [-15.868, 4.962, 19.747], [-13.768, 7.159, 17.268], [-15.849, 9.081, 16.884], [-13.788, 11.31, 19.864], [-15.86, 9.428, 19.596], [-13.768, 11.682, 17.159], [-2.134, 6.162, 14.095], [-4.208, 3.266, 13.997], [-0.05, -0.01, 13.944], [-10.407, 3.869, 14.01], [-6.311, 0.521, 14.011], [-12.585, 1.18, 14.087], [-8.375, -2.329, 14.147], [-14.55, -1.721, 14.062], [-15.679, 1.364, 13.107], [-1.066, 3.05, 13.157], [-13.56, 4.212, 13.114], [-7.329, 3.577, 13.072], [-3.189, 0.201, 13.11], [-9.458, 0.757, 13.108], [-5.273, 6.381, 13.122], [-11.468, -2.0, 13.089], [-1.041, 7.594, 11.037], [-3.122, 4.782, 11.037], [-15.612, -3.094, 11.037], [-9.367, 5.344, 11.037], [-5.204, 1.969, 11.037], [-11.449, 2.531, 11.037], [-7.286, -0.844, 11.037], [-13.53, -0.281, 11.037], [-14.571, 2.813, 9.972], [-16.653, 0.0, 9.972], [-12.489, 5.625, 9.972], [-6.245, 5.063, 9.972], [-2.082, 1.688, 9.972], [-8.326, 2.25, 9.972], [-4.163, 7.875, 9.972], [-10.408, -0.562, 9.972], [-16.653, -4.5, 7.981], [-2.082, 6.188, 7.981], [-14.571, -1.688, 7.981], [-8.326, -2.25, 7.981], [-4.163, 3.375, 7.981], [-10.408, 3.938, 7.981], [-6.245, 0.562, 7.981], [-12.489, 1.125, 7.981], [-13.53, 4.219, 6.899], [-15.612, 1.406, 6.899], [-11.449, -1.969, 6.899], [-5.204, 6.469, 6.899], [-1.041, 3.094, 6.899], [-7.286, 3.656, 6.899], [-3.122, 0.281, 6.899], [-9.367, 0.844, 6.899]]}}, {"contact_thickness": "8 planes", "contact_strains": [0.0126, -0.0338], "area_A2": 149.88, "weight": 0.5, "values": {"electron_barrier_eV": 0.459, "hole_barrier_eV": 1.086, "work_function_of_slab_underside_eV": 3.62, "vacuum_level_change_on_adding_sheet_eV": 0.206, "rigid_work_of_separation_J_per_m2": 0.499, "spacing_between_outer_planes_A": 2.927}, "largest_force_eV_per_A": 0.024, "structure_from_learned_potential": {"cell_A": [[0.0, 9.0, 0.0], [-16.653, -4.5, 0.0], [0.0, 0.0, 30.146]], "symbols": ["Sn", "Sn", "Se", "Se", "Sn", "Sn", "Se", "Se", "Sn", "Sn", "Se", "Se", "Sn", "Sn", "Se", "Se", "Sn", "Sn", "Se", "Se", "Sn", "Sn", "Se", "Se", "Sn", "Sn", "Se", "Se", "Sn", "Sn", "Se", "Se", "Tl", "Tl", "Tl", "Tl", "Tl", "Tl", "Tl", "Tl", "Tl", "Tl", "Tl", "Tl", "Tl", "Tl", "Tl", "Tl", "Tl", "Tl", "Tl", "Tl", "Tl", "Tl", "Tl", "Tl", "Tl", "Tl", "Tl", "Tl", "Tl", "Tl", "Tl", "Tl", "Tl", "Tl", "Tl", "Tl", "Tl", "Tl", "Tl", "Tl", "Tl", "Tl", "Tl", "Tl", "Tl", "Tl", "Tl", "Tl", "Tl", "Tl", "Tl", "Tl", "Tl", "Tl", "Tl", "Tl", "Tl", "Tl", "Tl", "Tl", "Tl", "Tl", "Tl", "Tl"], "positions_A": [[-28.325, 4.597, 20.23], [-26.263, 6.878, 23.097], [-28.363, 4.995, 22.897], [-26.269, 7.138, 20.378], [-28.386, 9.162, 20.19], [-26.252, 11.317, 23.146], [-28.341, 9.454, 22.898], [-26.293, 11.726, 20.427], [-24.213, 4.623, 20.242], [-22.078, 6.83, 23.103], [-24.165, 4.956, 22.923], [-22.11, 7.187, 20.372], [-24.19, 9.027, 20.113], [-22.103, 11.374, 23.011], [-24.185, 9.466, 22.806], [-22.115, 11.668, 20.292], [-20.036, 4.564, 20.04], [-17.964, 6.888, 22.993], [-20.017, 4.967, 22.744], [-17.939, 7.218, 20.262], [-20.023, 9.112, 20.164], [-17.942, 11.336, 23.1], [-20.016, 9.463, 22.853], [-17.914, 11.704, 20.386], [-15.832, 4.645, 20.2], [-13.789, 6.857, 23.129], [-15.872, 4.991, 22.883], [-13.757, 7.168, 20.407], [-15.878, 9.128, 20.094], [-13.798, 11.378, 23.054], [-15.854, 9.464, 22.803], [-13.78, 11.75, 20.327], [-2.213, 6.176, 17.358], [-4.358, 3.352, 17.18], [-0.087, -0.049, 17.134], [-10.5, 3.807, 17.269], [-6.439, 0.54, 17.256], [-12.608, 1.098, 17.318], [-8.427, -2.424, 17.466], [-14.574, -1.808, 17.26], [-15.758, 1.253, 16.501], [-1.169, 3.004, 16.49], [-13.631, 4.097, 16.32], [-7.454, 3.526, 16.309], [-3.28, 0.23, 16.532], [-9.544, 0.654, 16.329], [-5.348, 6.435, 16.385], [-11.511, -2.095, 16.335], [-1.041, 7.594, 14.219], [-3.122, 4.782, 14.219], [-15.612, -3.094, 14.219], [-9.367, 5.344, 14.219], [-5.204, 1.969, 14.219], [-11.449, 2.531, 14.219], [-7.286, -0.844, 14.219], [-13.53, -0.281, 14.219], [-14.571, 2.813, 13.235], [-16.653, 0.0, 13.235], [-12.489, 5.625, 13.235], [-6.245, 5.063, 13.235], [-2.082, 1.688, 13.235], [-8.326, 2.25, 13.235], [-4.163, 7.875, 13.235], [-10.408, -0.562, 13.235], [-16.653, -4.5, 11.164], [-2.082, 6.188, 11.164], [-14.571, -1.688, 11.164], [-8.326, -2.25, 11.164], [-4.163, 3.375, 11.164], [-10.408, 3.938, 11.164], [-6.245, 0.562, 11.164], [-12.489, 1.125, 11.164], [-13.53, 4.219, 10.12], [-15.612, 1.406, 10.12], [-11.449, -1.969, 10.12], [-5.204, 6.469, 10.12], [-1.041, 3.094, 10.12], [-7.286, 3.656, 10.12], [-3.122, 0.281, 10.12], [-9.367, 0.844, 10.12], [-15.612, -3.094, 8.067], [-1.041, 7.594, 8.067], [-13.53, -0.281, 8.067], [-7.286, -0.844, 8.067], [-3.122, 4.782, 8.067], [-9.367, 5.344, 8.067], [-5.204, 1.969, 8.067], [-11.449, 2.531, 8.067], [-12.489, -3.375, 7.0], [-14.571, 2.813, 7.0], [-10.408, -0.562, 7.0], [-4.163, -1.125, 7.0], [-16.653, 0.0, 7.0], [-6.245, 5.063, 7.0], [-2.082, 1.688, 7.0], [-8.326, 2.25, 7.0]]}, "structure_after_dft": {"cell_A": [[0.0, 9.0, 0.0], [-16.653, -4.5, 0.0], [0.0, 0.0, 30.146]], "symbols": ["Sn", "Sn", "Se", "Se", "Sn", "Sn", "Se", "Se", "Sn", "Sn", "Se", "Se", "Sn", "Sn", "Se", "Se", "Sn", "Sn", "Se", "Se", "Sn", "Sn", "Se", "Se", "Sn", "Sn", "Se", "Se", "Sn", "Sn", "Se", "Se", "Tl", "Tl", "Tl", "Tl", "Tl", "Tl", "Tl", "Tl", "Tl", "Tl", "Tl", "Tl", "Tl", "Tl", "Tl", "Tl", "Tl", "Tl", "Tl", "Tl", "Tl", "Tl", "Tl", "Tl", "Tl", "Tl", "Tl", "Tl", "Tl", "Tl", "Tl", "Tl", "Tl", "Tl", "Tl", "Tl", "Tl", "Tl", "Tl", "Tl", "Tl", "Tl", "Tl", "Tl", "Tl", "Tl", "Tl", "Tl", "Tl", "Tl", "Tl", "Tl", "Tl", "Tl", "Tl", "Tl", "Tl", "Tl", "Tl", "Tl", "Tl", "Tl", "Tl", "Tl"], "positions_A": [[-28.344, 4.58, 20.195], [-26.261, 6.857, 23.066], [-28.354, 4.99, 22.874], [-26.29, 7.186, 20.359], [-28.378, 9.133, 20.138], [-26.259, 11.305, 23.084], [-28.362, 9.465, 22.855], [-26.284, 11.699, 20.386], [-24.222, 4.612, 20.18], [-22.084, 6.815, 23.056], [-24.187, 4.963, 22.877], [-22.107, 7.189, 20.352], [-24.201, 9.04, 20.062], [-22.103, 11.359, 22.972], [-24.177, 9.469, 22.757], [-22.119, 11.702, 20.262], [-20.027, 4.567, 19.986], [-17.967, 6.868, 22.968], [-20.02, 4.972, 22.7], [-17.939, 7.221, 20.253], [-20.032, 9.109, 20.157], [-17.941, 11.334, 23.072], [-20.027, 9.473, 22.856], [-17.916, 11.723, 20.373], [-15.834, 4.635, 20.208], [-13.785, 6.846, 23.121], [-15.874, 4.993, 22.907], [-13.783, 7.207, 20.412], [-15.872, 9.118, 20.036], [-13.801, 11.35, 23.026], [-15.872, 9.474, 22.752], [-13.776, 11.724, 20.322], [-2.144, 6.166, 17.259], [-4.227, 3.292, 17.156], [-0.055, -0.037, 17.095], [-10.409, 3.842, 17.166], [-6.315, 0.545, 17.16], [-12.582, 1.133, 17.212], [-8.392, -2.314, 17.284], [-14.558, -1.769, 17.213], [-15.686, 1.325, 16.369], [-1.073, 3.052, 16.418], [-13.564, 4.176, 16.361], [-7.325, 3.614, 16.298], [-3.178, 0.227, 16.323], [-9.45, 0.761, 16.336], [-5.266, 6.419, 16.37], [-11.475, -2.023, 16.324], [-1.041, 7.594, 14.207], [-3.122, 4.782, 14.207], [-15.612, -3.094, 14.207], [-9.367, 5.344, 14.207], [-5.204, 1.969, 14.207], [-11.449, 2.531, 14.207], [-7.286, -0.844, 14.207], [-13.53, -0.281, 14.207], [-14.571, 2.813, 13.237], [-16.653, 0.0, 13.237], [-12.489, 5.625, 13.237], [-6.245, 5.063, 13.237], [-2.082, 1.688, 13.237], [-8.326, 2.25, 13.237], [-4.163, 7.875, 13.237], [-10.408, -0.562, 13.237], [-16.653, -4.5, 11.169], [-2.082, 6.188, 11.169], [-14.571, -1.688, 11.169], [-8.326, -2.25, 11.169], [-4.163, 3.375, 11.169], [-10.408, 3.938, 11.169], [-6.245, 0.562, 11.169], [-12.489, 1.125, 11.169], [-13.53, 4.219, 10.179], [-15.612, 1.406, 10.179], [-11.449, -1.969, 10.179], [-5.204, 6.469, 10.179], [-1.041, 3.094, 10.179], [-7.286, 3.656, 10.179], [-3.122, 0.281, 10.179], [-9.367, 0.844, 10.179], [-15.612, -3.094, 8.12], [-1.041, 7.594, 8.12], [-13.53, -0.281, 8.12], [-7.286, -0.844, 8.12], [-3.122, 4.782, 8.12], [-9.367, 5.344, 8.12], [-5.204, 1.969, 8.12], [-11.449, 2.531, 8.12], [-12.489, -3.375, 7.15], [-14.571, 2.813, 7.15], [-10.408, -0.562, 7.15], [-4.163, -1.125, 7.15], [-16.653, 0.0, 7.15], [-6.245, 5.063, 7.15], [-2.082, 1.688, 7.15], [-8.326, 2.25, 7.15]]}}], "run_times": ["starting structure from the learned potential PET-MAD, 2 runs (80 to 96 atoms): 65 to 74 s each on 16 vCPUs (AMD EPYC).", "r²SCAN+rVV10 relaxation in our DFT code (80 atoms): 2,203 s on 16 vCPUs (Intel Xeon).", "r²SCAN+rVV10 single point in our DFT code, 2 runs (80 to 96 atoms): 136 to 170 s each on 60 vCPUs (AMD EPYC, Intel Xeon).", "r²SCAN+rVV10 single points on the whole and its two parts in our DFT code (80 atoms): 219 s on 16 vCPUs (AMD EPYC).", "r²SCAN+rVV10 relaxation in our DFT code (96 atoms): 395 s on 60 vCPUs (AMD EPYC).", "r²SCAN+rVV10 single points on the whole and its two parts in our DFT code (96 atoms): 156 s on 60 vCPUs (AMD EPYC)."]}